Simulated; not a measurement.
{"formula": "ZnV2O6", "space_group": "C2/m", "property": "infrared spectrum", "method": {"name": "r²SCAN, from the harmonic vibrations at Γ and the Born charges", "program": "dft", "known_error": "In our tests of r²SCAN on 200 measured infrared and Raman lines of 41 crystals, half of the frequencies were within 1.6% and nine in ten within 7%, soft ones worst, but no intensity was compared with a measurement."}, "notes": ["By symmetry, the optical modes are 8Ag + 4Bg, seen in Raman spectra alone; and 4Au + 8Bu, seen in infrared spectra alone.", "The lines are at their harmonic, transverse frequencies. Stability away from Γ wasn't calculated. Only some are described one by one, mostly the strongest. Intensities are areas, averaged over directions and for a mole of the formula as it's written. A relative one has the largest as 100, and is null where symmetry forbids the line. Brackets give the direction of the field that is absorbed. Only the main shares of the kinetic energy are given. A line with no motion named may still stretch bonds.", "The remaining notes are on the crystal's structure and ground state.", "A measured crystal that otherwise matches it is reported with a distortion to a lower symmetry, which the calculated one lacks.", "In our tests on thirteen oxides of pentavalent V, the gap in r²SCAN was from 13% narrower than the measured one to 30% wider, and more often wider."], "structure": {"cell": {"a": 9.265, "b": 3.478, "c": 6.632, "beta": 110.34}, "sites": [["Zn", "2a", 0, 0, 0], ["V", "4i", 0.1959, 0, 0.6607], ["O", "4i", 0.0379, 0, 0.7276], ["O", "4i", 0.3059, 0, 0.4325], ["O", "4i", 0.3458, 0, 0.8888]], "relaxed_in": "r²SCAN", "starting_structure": "a calculated one from the Materials Project"}, "values": {"infrared_active_lines": 12, "strongest_line_cm-1": 523, "its_intensity_km_per_mol": 4559, "total_intensity_km_per_mol": 11124, "highest_polar_longitudinal_frequency_cm-1": 987, "lines": [{"frequency_cm-1": 74, "symmetry": "Au (∥ b)", "relative_intensity": 2, "raman_active": false, "kinetic_energy": "Zn 75%, V 15%"}, {"frequency_cm-1": 130, "symmetry": "Bu (⊥ b)", "relative_intensity": 8, "raman_active": false, "kinetic_energy": "Zn 73%, O 20%"}, {"frequency_cm-1": 180, "symmetry": "Bu (⊥ b)", "relative_intensity": 5, "raman_active": false, "kinetic_energy": "O 51%, Zn 38%"}, {"frequency_cm-1": 286, "symmetry": "Au (∥ b)", "relative_intensity": 20, "raman_active": false, "kinetic_energy": "O 70%, V 30%"}, {"frequency_cm-1": 395, "symmetry": "Bu (⊥ b)", "relative_intensity": 4, "raman_active": false, "kinetic_energy": "O 83%, Zn 16%"}, {"frequency_cm-1": 523, "symmetry": "Au (∥ b)", "relative_intensity": 100, "raman_active": false, "kinetic_energy": "O 85%", "motion": "stretches V–O"}, {"frequency_cm-1": 535, "symmetry": "Bu (⊥ b)", "relative_intensity": 12, "raman_active": false, "kinetic_energy": "O 70%, V 28%"}, {"frequency_cm-1": 824, "symmetry": "Bu (⊥ b)", "relative_intensity": 59, "raman_active": false, "kinetic_energy": "O 72%, V 28%", "motion": "stretches V–O"}, {"frequency_cm-1": 881, "symmetry": "Bu (⊥ b)", "relative_intensity": 28, "raman_active": false, "kinetic_energy": "O 86%", "motion": "stretches V–O"}, {"frequency_cm-1": 950, "symmetry": "Ag", "relative_intensity": null, "raman_active": true, "kinetic_energy": "O 83%, V 17%", "motion": "stretches V–O"}], "all_absorbing_lines_cm-1": [74, 130, 180, 284, 286, 314, 374, 395, 523, 535, 824, 881], "their_relative_intensities": [2, 8, 5, 1, 20, 1, 3, 4, 100, 12, 59, 28]}, "ground_state": {"method": "r²SCAN", "program": "dft", "energy_above_hull_meV_per_atom": 4, "magnetic_order": "none"}, "notes_on_the_results": {"notes": ["The Born charges, as means over directions and each element's atoms, are 2.78 for Zn, 5.05 for V and −2.15 for O."]}, "run_times": {"this_property": ["r²SCAN DFPT Γ-point phonons, permittivity and Born charges with their ground state (9 atoms, 144 k-points, 576-point k-mesh for the field's response in a reduced basis): 6.8 min on 16 vCPUs (AMD EPYC)."]}}